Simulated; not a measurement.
{"formula": "RbPO3", "space_group": "Pnma", "property": "phonon spectrum", "method": {"name": "harmonic phonons by finite displacements in r²SCAN", "program": "Our DFT code for the forces and phonopy 4.13 for the interpolation, with our own scripts for the force constants and sums", "known_error": "In our tests of r²SCAN, 11 of 136 crystals with a measured structure had an imaginary mode, and in 7 crystals whose lowest mode was at 20i to 73i cm⁻¹, VASP's lay within 9 cm⁻¹ of it."}, "notes": ["The force constants are from frozen waves at 8 distinct wavevectors, on a superlattice that is at least 9 Å across.", "The LO–TO splitting is from Born charges and ε∞ found by perturbation theory in our DFT code with r²SCAN.", "The optical frequencies at Γ are without the shift of the longitudinal modes.", "The zone's boundary is listed only where a wave doubles the cell.", "The dispersion's lines are in the reciprocal axes of the conventional cell, and run from Γ up to the wave that doubles the primitive cell. A point with * is interpolated, which is least sure for the lowest branches, and can make a real mode imaginary. At ζ = 0 the longitudinal modes have their shift for that direction. On a superlattice under 10 Å across, a low mode with * can be off by half or more, as one was in our test of HfVGe.", "A negative frequency is an imaginary one.", "Wavevectors q are in the reciprocal axes of the conventional cell.", "The remaining notes are on the crystal's structure and ground state.", "A real form can lie above another if it is made at high pressure or temperature. DFT can also misrank two forms, as r²SCAN puts rutile above anatase, and hcp Co above bcc.", "The gap in r²SCAN is typically 20 to 30% too narrow, by our tests."], "caution": "Some of these results are doubtful; see the notes after them.", "values": {"has_imaginary_modes": true, "most_imaginary_frequency_cm-1": -45, "most_imaginary_at": "Γ", "highest_frequency_cm-1": 1316, "optical_frequencies_at_gamma_cm-1": [-45, -13, 12, 35, 41, 46, 59, 74, 77, 79, 80, 89, 92, 101, 108, 112, 112, 114, 114, 129, 133, 210, 219, 280, 281, 282, 285, 391, 392, 400, 403, 420, 420, 446, 454, 509, 511, 533, 533, 588, 594, 627, 631, 748, 753, 862, 862, 1008, 1022, 1082, 1145, 1147, 1148, 1246, 1255, 1255, 1264], "highest_longitudinal_frequency_at_gamma_cm-1": 1316, "frequencies_at_zone_boundary_cm-1": {"q = (0, 1/2, 1/2)": [-39, -39, 55, 55, 56, 56, 65, 65, 76, 76, 80, 80, 86, 86, 97, 97, 97, 97, 108, 108, 118, 118, 139, 139, 208, 208, 280, 280, 283, 283, 392, 392, 400, 400, 420, 420, 450, 450, 509, 509, 541, 541, 590, 590, 627, 627, 748, 748, 862, 862, 1009, 1009, 1079, 1079, 1147, 1147, 1273, 1273, 1302, 1302], "q = (0, 0, 1/2)": [-34, -34, 10, 10, 24, 24, 41, 41, 44, 44, 72, 72, 80, 80, 104, 104, 108, 108, 113, 113, 118, 118, 131, 131, 215, 215, 281, 281, 283, 283, 392, 392, 401, 401, 420, 420, 458, 458, 510, 510, 533, 533, 595, 595, 629, 629, 754, 754, 862, 862, 1022, 1022, 1146, 1146, 1147, 1147, 1248, 1248, 1261, 1261], "q = (0, 1/2, 0)": [-28, -28, 32, 32, 61, 61, 71, 71, 78, 78, 80, 80, 86, 86, 89, 89, 103, 103, 105, 105, 120, 120, 138, 138, 208, 208, 281, 281, 282, 282, 392, 392, 400, 400, 420, 420, 450, 450, 509, 509, 542, 542, 589, 589, 627, 627, 748, 748, 862, 862, 1009, 1009, 1079, 1079, 1147, 1147, 1273, 1273, 1303, 1303], "q = (1/2, 0, 0)": [27, 27, 37, 37, 55, 55, 65, 65, 73, 73, 79, 79, 96, 96, 100, 100, 103, 103, 105, 105, 125, 125, 131, 131, 274, 274, 283, 283, 317, 317, 319, 319, 454, 454, 456, 456, 485, 485, 496, 496, 497, 497, 497, 497, 735, 735, 736, 736, 968, 968, 975, 975, 1113, 1113, 1116, 1116, 1253, 1253, 1255, 1255], "q = (1/2, 0, 1/2)": [28, 28, 37, 37, 60, 60, 60, 60, 76, 76, 77, 77, 98, 98, 100, 100, 103, 103, 105, 105, 122, 122, 131, 131, 278, 278, 280, 280, 317, 317, 319, 319, 454, 454, 455, 455, 490, 490, 491, 491, 497, 497, 497, 497, 735, 735, 736, 736, 969, 969, 974, 974, 1113, 1113, 1116, 1116, 1253, 1253, 1255, 1255], "q = (1/2, 1/2, 1/2)": [48, 48, 48, 48, 69, 69, 69, 69, 71, 71, 71, 71, 86, 86, 86, 86, 124, 124, 124, 124, 124, 124, 124, 124, 272, 272, 272, 272, 325, 325, 325, 325, 453, 453, 453, 453, 488, 488, 488, 488, 502, 502, 502, 502, 733, 733, 733, 733, 965, 965, 965, 965, 1112, 1112, 1112, 1112, 1262, 1262, 1262, 1262], "q = (1/2, 1/2, 0)": [53, 53, 53, 53, 61, 61, 61, 61, 74, 74, 74, 74, 87, 87, 87, 87, 122, 122, 122, 122, 126, 126, 126, 126, 272, 272, 272, 272, 325, 325, 325, 325, 453, 453, 453, 453, 488, 488, 488, 488, 502, 502, 502, 502, 733, 733, 733, 733, 965, 965, 965, 965, 1112, 1112, 1112, 1112, 1262, 1262, 1262, 1262]}, "dispersion_cm-1": {"(ζ, 0, 0)": {"ζ = 0": [-45, -13, 0, 0, 0, 12, 35, 41, 46, 59, 74, 77, 80, 81, 89, 92, 101, 108, 112, 112, 114, 128, 129, 133, 210, 223, 280, 281, 282, 285, 391, 392, 400, 415, 420, 421, 446, 454, 509, 533, 533, 574, 588, 594, 627, 645, 748, 753, 862, 952, 1008, 1022, 1082, 1145, 1147, 1153, 1246, 1255, 1255, 1264], "ζ = 1/4*": [-40, -21, 36, 37, 47, 57, 59, 63, 66, 71, 72, 80, 80, 84, 87, 93, 100, 103, 104, 109, 126, 127, 137, 158, 222, 231, 285, 291, 294, 294, 355, 356, 412, 420, 453, 457, 457, 458, 505, 523, 524, 536, 543, 543, 672, 682, 757, 765, 911, 957, 998, 1008, 1090, 1117, 1136, 1141, 1248, 1254, 1254, 1261], "ζ = 1/2": [27, 27, 37, 37, 55, 55, 65, 65, 73, 73, 79, 79, 96, 96, 100, 100, 103, 103, 105, 105, 125, 125, 131, 131, 274, 274, 283, 283, 317, 317, 319, 319, 454, 454, 456, 456, 485, 485, 496, 496, 497, 497, 497, 497, 735, 735, 736, 736, 968, 968, 975, 975, 1113, 1113, 1116, 1116, 1253, 1253, 1255, 1255]}, "(0, ζ, 0)": {"ζ = 0": [-45, -13, 0, 0, 0, 12, 35, 41, 46, 59, 74, 77, 79, 81, 89, 92, 101, 108, 112, 113, 114, 129, 133, 155, 210, 219, 280, 281, 282, 285, 391, 392, 400, 403, 420, 421, 446, 454, 509, 511, 533, 542, 588, 594, 627, 631, 748, 753, 862, 862, 1008, 1022, 1082, 1145, 1147, 1148, 1246, 1255, 1264, 1316], "ζ = 1/4*": [-40, -14, 17, 45, 46, 51, 53, 55, 66, 68, 70, 71, 81, 81, 88, 90, 104, 105, 106, 107, 118, 135, 136, 145, 209, 214, 281, 281, 282, 284, 392, 392, 400, 401, 420, 420, 447, 453, 508, 509, 539, 542, 588, 593, 627, 628, 747, 751, 862, 862, 1006, 1019, 1078, 1108, 1147, 1147, 1263, 1264, 1280, 1314], "ζ = 1/2": [-28, -28, 32, 32, 61, 61, 71, 71, 78, 78, 80, 80, 86, 86, 89, 89, 103, 103, 105, 105, 120, 120, 138, 138, 208, 208, 281, 281, 282, 282, 392, 392, 400, 400, 420, 420, 450, 450, 509, 509, 542, 542, 589, 589, 627, 627, 748, 748, 862, 862, 1009, 1009, 1079, 1079, 1147, 1147, 1273, 1273, 1303, 1303]}, "(0, 0, ζ)": {"ζ = 0": [-45, -13, 0, 0, 0, 12, 35, 41, 46, 59, 75, 77, 79, 81, 92, 101, 108, 112, 112, 113, 114, 127, 129, 133, 210, 219, 280, 281, 282, 285, 391, 392, 400, 403, 420, 421, 454, 462, 509, 511, 533, 533, 594, 596, 627, 631, 753, 754, 862, 862, 1022, 1022, 1145, 1147, 1147, 1148, 1246, 1255, 1255, 1264], "ζ = 1/4*": [-42, -23, 6, 13, 13, 20, 32, 42, 46, 55, 72, 74, 78, 82, 100, 102, 107, 111, 113, 114, 114, 124, 130, 133, 212, 218, 280, 281, 282, 285, 391, 392, 400, 403, 420, 420, 455, 461, 509, 511, 533, 533, 595, 596, 627, 630, 754, 754, 862, 862, 1022, 1022, 1145, 1146, 1147, 1148, 1246, 1251, 1258, 1263], "ζ = 1/2": [-34, -34, 10, 10, 24, 24, 41, 41, 44, 44, 72, 72, 80, 80, 104, 104, 108, 108, 113, 113, 118, 118, 131, 131, 215, 215, 281, 281, 283, 283, 392, 392, 401, 401, 420, 420, 458, 458, 510, 510, 533, 533, 595, 595, 629, 629, 754, 754, 862, 862, 1022, 1022, 1146, 1146, 1147, 1147, 1248, 1248, 1261, 1261]}}, "density_of_states": {"bin_width_cm-1": 100, "percent_of_modes": [25, 13, 9, 5, 11, 9, 2, 4, 1, 4, 3, 5, 6, 0], "percent_imaginary": 2.1}, "mean_frequency_cm-1": null, "zero_point_energy_meV_per_atom": null, "vibrational_entropy_J_per_K_mol_atoms": null, "isochoric_heat_capacity_J_per_K_mol_atoms": null}, "structure": {"cell": {"a": 4.524, "b": 6.114, "c": 12.796}, "sites": [["Rb", "4c", 0.2228, 0.25, 0.0948], ["P", "4c", 0.3286, 0.25, 0.8248], ["O", "4c", 0.1718, 0.25, 0.7115], ["O", "8d", 0.229, 0.54, 0.3798]], "relaxed_in": "r²SCAN", "starting_structure": "a calculated one from the Materials Project"}, "ground_state": {"method": "r²SCAN", "program": "our DFT code", "energy_above_hull_meV_per_atom": 12, "magnetic_order": "none"}, "notes_on_the_results": {"notes": ["There are imaginary modes at 4 of the 8 wavevectors that were calculated. The lowest calculated mode is 45i cm⁻¹ at Γ. It has 95% of its kinetic energy on O. O moves furthest. So the crystal would distort at 0 K, unless zero-point motion prevents it. Heat can make such a structure stable, which harmonic phonons can't show.", "The sums over the modes don't count as values, since they need every mode to be real. With every imaginary mode, which is 2.1% of all, taken as a real one of the same size, the sums over the zone give a mean frequency of 439 cm⁻¹, a zero-point energy of 81.7 meV per atom, and at 298 K an entropy of 25.0 and a heat capacity of 17.3 J/(K·mol of atoms). The lowest gap in the spectrum runs from 159 to 208 cm⁻¹.", "The remaining notes are on the crystal's structure and ground state.", "The crystal lies 12 meV per atom above another structure of this formula, a measured one (COD 2310557) in space group P2_1/c."]}, "run_times": {"this_property": ["Our DFT code, r²SCAN single point (20 atoms, 48 k-points): 15 s on 4 vCPUs (Intel Xeon).", "Our DFT code, r²SCAN single point, 79 runs: from 6 s (20 atoms, 48 k-points) to 37 s (40 atoms, 24 k-points) on 16 vCPUs (Intel Xeon), summing to 23 min.", "Our DFT code, r²SCAN DFPT permittivity and Born charges with their ground state (20 atoms, 24 k-points, further k-points of its own for the field's response): 14 s on 16 vCPUs (Intel Xeon).", "phonopy, phonon spectrum and thermal properties from given force constants (20 atoms): 8 s on 4 vCPUs (Intel Xeon).", "phonopy, phonon density of states from given force constants (20 atoms): 2 s on 4 vCPUs (Intel Xeon).", "phonopy, phonon dispersion from given force constants (20 atoms): 2 s on 4 vCPUs (Intel Xeon).", "Together these used 6.1 vCPU-hours."]}}